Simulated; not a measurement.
{"formula": "Yb2MgS4", "space_group": "Fd-3m", "property": "surface energy and band edges", "of": {"face": "(1 1 0)", "termination": "half a plane of YbS2, with YbMgS2 at 1.90 Å beneath it as cut"}, "method": {"name": "r²SCAN on a slab", "program": "dft", "known_error": "Magnets with a gap are untested, and on ten faces of other crystals ionisation energies were on average 0.8 eV too low in r²SCAN and 0.4 eV off in HSE06, and up to 1.7 and 1.1 too low."}, "notes": ["The slab was started in the crystal's magnetic order, and no other was tried at the face.", "Its f electrons can settle in other orbitals than the crystal's, which isn't checked directly. In our tests that moved a metal's surface energy by about 0.1 J/m², and made an oxide's far too high.", "The band edges given are the crystal's own.", "The surface stress is rough: in our test on one face of a metal, it went from 0.8 to 1.9 N/m with the mesh and the thickness.", "The moments are sizes, for each element's outermost atoms, however deep those lie. Each is within a sphere whose radius is about 0.4 of its atom's shortest bond, so a change in that bond at the face changes the value by that alone.", "The cut leaves half of one plane on each side, and a face that ends in a whole plane can have very different values.", "The cut breaks 7.0 Yb–S (2.70 Å) and 4.7 Mg–S (2.47 Å) bonds per nm², for the two new faces together.", "The slab's atoms weren't shaken in DFT, so any distortion that orders the orbitals at the face may have been missed. In our tests with a U on six faces whose ions have a choice of orbitals, shaking lowered two surface energies, by 12 and 23%.", "The slab is bare and stoichiometric. A learned potential (PET-OMat) chose its cut and starting positions, from which r²SCAN relaxed it, with its middle held. A reconstruction may have been missed.", "The values leave out spin–orbit coupling.", "The remaining notes are on the crystal's structure and ground state.", "r²SCAN binds trivalent Yb too weakly, by about 0.6 eV for each Yb atom beyond its usual error, and divalent YbCl₂ by 0.4, in our tests against measurement. It also puts Yb's filled 4f levels too high, which narrows the gap of a compound of divalent Yb or closes it.", "Beside the open 4f shell of trivalent Ce, Eu or Yb, the gap in r²SCAN usually opens at the 4f levels, and was 4 to 8 times too narrow in our tests on five oxides.", "r²SCAN can choose the wrong magnetic order, or give one to a crystal that really has none."], "caution": "Some of these results are doubtful; see the notes after them.", "values": {"surface_energy_J_per_m2": 0.88, "ionisation_energy_eV": 5.26, "electron_affinity_eV": 5.16, "work_function_eV": 5.12, "gap_at_face_eV": 0.0, "tensile_surface_stress_averaged_over_directions_N_per_m": 0.2, "outer_atoms_move_out_from_slab_middle_A": {"S": 0.03, "Yb": -0.18}, "moment_within_spheres_of_topmost_atoms_μB": {"Yb": 0.51}, "their_moment_within_spheres_in_the_crystal_μB": {"Yb": 0.75}}, "structure": {"origin_choice": 2, "cell": {"a": 11.009}, "sites": [["Yb", "16c", 0, 0, 0], ["Mg", "8b", 0.375, 0.375, 0.375], ["S", "32e", 0.2453, 0.2453, 0.2453]], "relaxed_in": "r²SCAN", "starting_structure": "a measured one from the Crystallography Open Database", "slab": {"atoms": 84, "thickness_A": 23.4, "surface_cell": {"a": 7.78, "b": 11.01, "gamma": 90.0}}}, "ground_state": {"method": "r²SCAN", "program": "dft", "energy_above_hull_meV_per_atom": 57, "magnetic_order": "antiferromagnetic", "kind_of_order_is_decided_in_this_method": false}, "notes_on_the_results": {"notes": ["Relaxing moves Mg atoms by up to 1.6 Å, so the values are of a face that has rearranged, and may no longer end as it was cut.", "The slab has next to no gap. That may be because its faces have states of their own, but also because its d or f electrons have filled other orbitals than in the crystal, so all its values are doubtful.", "A calculation of the band edges in HSE06 failed.", "Another cut of this face gives 0.64 J/m², as the mean of its two sides.", "Another cut of this face gives 0.8 J/m², as the mean of its two sides.", "The remaining notes are on the crystal's structure and ground state.", "Learned potentials relaxed some other structures of this formula and put them higher, and DFT didn't calculate them, so one may still be lower.", "The magnetic order is undecided, since the states that were compared may fill their orbitals differently.", "The ground state's band edges weren't searched for again with spin–orbit coupling, so its gap with that may be too wide."]}, "run_times": {"this_property": ["The learned potential PET-OMat, first guess at the structure, which DFT may not use (28 atoms): 10 s on 4 vCPUs (AMD EPYC).", "The learned potential PET-OMat, screening and relaxations of candidate slabs, 4 runs: from 46 s (at most 96 atoms, 1 face) to 5.0 min (at most 170 atoms, 2 faces) on 16 vCPUs, summing to 12 min.", "r²SCAN single point, 19 runs (spin-polarised): from 62 s (28 atoms, 60 k-points) to 24 min (56 atoms, 35 k-points, cell with vacuum) on 16 vCPUs (Intel Xeon), summing to 2.4 h.", "r²SCAN single point, 7 runs (spin-polarised, cell with vacuum): from 10 min (84 atoms, 35 k-points) to 26 min (112 atoms, 28 k-points) on 32 vCPUs, summing to 2.3 h.", "r²SCAN relaxation in a fixed cell, 13 runs (spin-polarised, cell with vacuum): from 3.9 min (56 atoms, 6 k-points, 5 steps) to 39 min (84 atoms, 15 k-points, 8 steps) on 16 vCPUs, summing to 3.1 h.", "r²SCAN relaxation in a fixed cell, 2 runs (spin-polarised, cell with vacuum): 21 min (112 atoms, 15 k-points, 6 steps) and 34 min (84 atoms, 20 k-points, 19 steps) on 32 vCPUs (Intel Xeon).", "r²SCAN single point with band energies (112 atoms, 28 k-points, bands at 17 k-points, spin-polarised, cell with vacuum): 19 min on 32 vCPUs (Intel Xeon).", "r²SCAN single point with band energies (28 atoms, 18 k-points, bands at 1 k-point, spin-polarised): 38 s on 4 vCPUs (Intel Xeon).", "r²SCAN single point with band energies, 2 runs (spin-polarised): 17 s (28 atoms, 32 k-points, bands at 1 k-point) and 26 min (84 atoms, 35 k-points, bands at 14 k-points, cell with vacuum) on 16 vCPUs (Intel Xeon).", "HSE06 single point with band energies (28 atoms, 18 k-points, bands at 2 k-points, spin-polarised): 17 min on 32 vCPUs (AMD EPYC).", "HSE06 single point, with its SCF unconverged, 10 runs (56 atoms, 6 k-points, spin-polarised, cell with vacuum): 27 to 52 min each on 32 vCPUs (Intel Xeon), summing to 6.8 h.", "Together these used 437 vCPU-hours.", "These runs were for 5 cuts of its faces together."]}}